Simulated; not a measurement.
{"series": "Responses to fields and strains: Fluorite oxides with 2 Ba on cation sites and 2 anion vacancies, in a cell of 32 formula units, as a (001) film at -2% strain", "what_changes": "the host", "about": "These values are gathered from the members' own records, and the series may have further members that aren't given here. A pair of members is compared in the methods that have both. The methods disagree on it if two put it in opposite orders, each by more than any stated margin, and it's otherwise too close to tell if one is within that margin. Signs are counted likewise. A percentage is null where the mean size is within the margin. Agreement between methods doesn't show that they're right.", "quantities": [{"quantity": "the polar phase's static permittivity normal to the film", "methods_and_checks": ["DFT, for one domain at 0 K, from structures that the learned potential PET-MAD proposed. Each functional has its own relaxations. Against measurements, the static permittivity of stress-free cells in r²SCAN+rVV10 had errors of −31 to +145% (8 values) in HfO2 and its alloys and −11 to +27% (6 values) in ZrO2 and its alloys."], "members": [{"member": "Hf0.5Zr0.5O2", "r²SCAN+rVV10": 25.5, "r²SCAN": 25.9, "PBEsol": 26.3, "LDA": 25.2}, {"member": "HfO2", "r²SCAN+rVV10": 22.7, "r²SCAN": 23.1, "PBEsol": 23.6, "LDA": 22.5}, {"member": "ZrO2", "r²SCAN+rVV10": 28.4, "r²SCAN": 29.0, "PBEsol": 29.3, "LDA": 28.0}], "agreement": {"margin": 0.3, "all methods": {"on_each_member's_sign": {"agree": 3, "disagree": 0}, "on_each_pair's_order": {"agree": 3, "disagree": 0}}, "r²SCAN against r²SCAN+rVV10": {"on_each_member's_sign": {"agree": 3, "disagree": 0}, "on_each_pair's_order": {"agree": 3, "disagree": 0}, "mean_difference": 0.467, "mean_absolute_difference_as_percent_of_the_mean_size": 1.8, "mean_absolute_difference_in_changes_between_members_as_percent_of_their_mean_size": 3.5}, "PBEsol against r²SCAN+rVV10": {"on_each_member's_sign": {"agree": 3, "disagree": 0}, "on_each_pair's_order": {"agree": 3, "disagree": 0}, "mean_difference": 0.867, "mean_absolute_difference_as_percent_of_the_mean_size": 3.4, "mean_absolute_difference_in_changes_between_members_as_percent_of_their_mean_size": 1.8}, "LDA against r²SCAN+rVV10": {"on_each_member's_sign": {"agree": 3, "disagree": 0}, "on_each_pair's_order": {"agree": 3, "disagree": 0}, "mean_difference": -0.3, "mean_absolute_difference_as_percent_of_the_mean_size": 1.2, "mean_absolute_difference_in_changes_between_members_as_percent_of_their_mean_size": 3.5}}}, {"quantity": "the polar phase's e33, in C/m²", "methods_and_checks": ["DFT, for one domain at 0 K, from structures that the learned potential PET-MAD proposed. Each functional has its own relaxations. Signs are for an axis along the polarisation, as counted from the fluorite structure. This quantity wasn't checked against measurements in HfO2 or ZrO2."], "members": [{"member": "Hf0.5Zr0.5O2", "r²SCAN": -0.81, "PBEsol": -1.01, "LDA": -1.35}, {"member": "HfO2", "r²SCAN": -0.77, "PBEsol": -0.93, "LDA": -1.17}, {"member": "ZrO2", "r²SCAN": -0.87, "LDA": -1.48}]}, {"quantity": "the polar phase's d33 with its plane clamped, in pm/V", "methods_and_checks": ["DFT, for one domain at 0 K, from structures that the learned potential PET-MAD proposed. Each functional has its own relaxations. Signs are for an axis along the polarisation, as counted from the fluorite structure. This quantity wasn't checked against measurements in HfO2 or ZrO2."], "members": [{"member": "Hf0.5Zr0.5O2", "r²SCAN": -2.37, "LDA": -3.91}, {"member": "HfO2", "r²SCAN": -2.1, "PBEsol": -2.64, "LDA": -3.2}, {"member": "ZrO2", "PBEsol": -3.37, "LDA": -4.37}]}, {"quantity": "the tetragonal phase's static permittivity normal to the film, with its fourfold axis along the film's normal", "methods_and_checks": ["DFT, for one domain at 0 K, from structures that the learned potential PET-MAD proposed. Each functional has its own relaxations. Against measurements, the static permittivity of stress-free cells in r²SCAN+rVV10 had errors of −31 to +145% (8 values) in HfO2 and its alloys and −11 to +27% (6 values) in ZrO2 and its alloys."], "members": [{"member": "Hf0.5Zr0.5O2", "note": "In every method the tetragonal cell has distorted with the cell's own period, and only 36% of the Hf and Zr that could have eight bonds keep them. That can halve its permittivity.", "r²SCAN+rVV10": 23.4, "r²SCAN": 23.5, "PBEsol": 24.9, "LDA": 24.2}, {"member": "HfO2", "note": "In every method the tetragonal cell has distorted with the cell's own period, and only 31 to 36% of the Hf and Zr that could have eight bonds keep them. That can halve its permittivity.", "r²SCAN+rVV10": 22.1, "r²SCAN": 22.3, "PBEsol": 23.7, "LDA": 23.0}, {"member": "ZrO2", "note": "In every method the tetragonal cell has distorted with the cell's own period, and only 40 to 62% of the Hf and Zr that could have eight bonds keep them. That can halve its permittivity.", "r²SCAN+rVV10": 25.1, "r²SCAN": 25.9, "PBEsol": 27.3, "LDA": 27.2}], "agreement": {"margin": 0.3, "all methods": {"on_each_member's_sign": {"agree": 3, "disagree": 0}, "on_each_pair's_order": {"agree": 3, "disagree": 0}}, "r²SCAN against r²SCAN+rVV10": {"on_each_member's_sign": {"agree": 3, "disagree": 0}, "on_each_pair's_order": {"agree": 3, "disagree": 0}, "mean_difference": 0.367, "mean_absolute_difference_as_percent_of_the_mean_size": 1.6, "mean_absolute_difference_in_changes_between_members_as_percent_of_their_mean_size": 23.3}, "PBEsol against r²SCAN+rVV10": {"on_each_member's_sign": {"agree": 3, "disagree": 0}, "on_each_pair's_order": {"agree": 3, "disagree": 0}, "mean_difference": 1.77, "mean_absolute_difference_as_percent_of_the_mean_size": 7.5, "mean_absolute_difference_in_changes_between_members_as_percent_of_their_mean_size": 23.3}, "LDA against r²SCAN+rVV10": {"on_each_member's_sign": {"agree": 3, "disagree": 0}, "on_each_pair's_order": {"agree": 3, "disagree": 0}, "mean_difference": 1.27, "mean_absolute_difference_as_percent_of_the_mean_size": 5.4, "mean_absolute_difference_in_changes_between_members_as_percent_of_their_mean_size": 43.3}}}, {"quantity": "the monoclinic phase's static permittivity normal to the film, with its long axis (when stress-free) along the film's normal and its twofold axis in the film's plane", "methods_and_checks": ["DFT, for one domain at 0 K, from structures that the learned potential PET-MAD proposed. Each functional has its own relaxations. Against measurements, the static permittivity of stress-free cells in r²SCAN+rVV10 had errors of −31 to +145% (8 values) in HfO2 and its alloys and −11 to +27% (6 values) in ZrO2 and its alloys."], "members": [{"member": "Hf0.5Zr0.5O2", "r²SCAN+rVV10": 16.4, "r²SCAN": 16.6, "PBEsol": 16.8, "LDA": 16.0}, {"member": "HfO2", "note": "In every method the monoclinic cell lies 34 to 36% of the way from the pure phase to the tetragonal phase, so its permittivity can be far from an undistorted one's.", "r²SCAN+rVV10": 17.8, "r²SCAN": 19.8, "PBEsol": 18.0, "LDA": 16.9}, {"member": "ZrO2", "r²SCAN+rVV10": 17.4, "r²SCAN": 17.6, "PBEsol": 17.7, "LDA": 16.8}], "agreement": {"margin": 0.2, "all methods": {"on_each_member's_sign": {"agree": 3, "disagree": 0}, "on_each_pair's_order": {"agree": 2, "disagree": 0, "too_close_to_tell": 1}}, "r²SCAN against r²SCAN+rVV10": {"on_each_member's_sign": {"agree": 3, "disagree": 0}, "on_each_pair's_order": {"agree": 3, "disagree": 0}, "mean_difference": 0.8, "mean_absolute_difference_as_percent_of_the_mean_size": 4.7, "mean_absolute_difference_in_changes_between_members_as_percent_of_their_mean_size": 128.6}, "PBEsol against r²SCAN+rVV10": {"on_each_member's_sign": {"agree": 3, "disagree": 0}, "on_each_pair's_order": {"agree": 3, "disagree": 0}, "mean_difference": 0.3, "mean_absolute_difference_as_percent_of_the_mean_size": 1.7, "mean_absolute_difference_in_changes_between_members_as_percent_of_their_mean_size": 14.3}, "LDA against r²SCAN+rVV10": {"on_each_member's_sign": {"agree": 3, "disagree": 0}, "on_each_pair's_order": {"agree": 2, "disagree": 0, "too_close_to_tell": 1}, "mean_difference": -0.633, "mean_absolute_difference_as_percent_of_the_mean_size": 3.7, "mean_absolute_difference_in_changes_between_members_as_percent_of_their_mean_size": 35.7}}}]}